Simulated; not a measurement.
{"formula": "Nb2Ni9Pd", "space_group": "P4/mmm", "property": "relaxed structure and formation energy", "method": {"name": "r²SCAN", "program": "dft", "known_error": "On magnetic metals in our tests, it missed measured formation enthalpies by 0.08 eV per atom and volumes by 2% on average. Its competing phases and elements may have used any of our builds. Put on one zero, their energies agreed within 0.13 meV per atom in nine of ten, but about one magnetic run in fifty ended in another state."}, "notes": ["A learned potential took the relaxation's first steps, and DFT finished it. No distortion of lower symmetry was looked for, except any that an order of spins or orbitals brings, so the crystal may be unstable against one.", "The hull is built from a list of measured and predicted phases of these elements, in the same method. Most of those were relaxed by a learned potential and then loosely by DFT, which in a few left the potential's cell as it was.", "In our tests the cohesive energies of 22 transition metals missed by 0.4 eV per atom on average, and a compound carries its elements' errors in proportion.", "The states at the Fermi level are averaged over about 0.1 eV.", "A label such as Ni1 counts that element's sites, in the structure's order.", "The formation energy is relative to bcc Nb, ferromagnetic fcc Ni and fcc Pd (ferromagnetic in r²SCAN, unlike the real metal; the moments lower that metal by about 10 meV per Pd atom).", "Our list of phases has no other structure of this formula, so none was compared."], "caution": "Some of these results are doubtful; see the notes after them.", "structure": {"cell": {"a": 3.629, "c": 10.859}, "sites": [["Nb", "2g", 0, 0, 0.3263], ["Ni", "1c", 0.5, 0.5, 0], ["Ni", "2e", 0, 0.5, 0.5], ["Ni", "2h", 0.5, 0.5, 0.3364], ["Ni", "4i", 0, 0.5, 0.1699], ["Pd", "1a", 0, 0, 0]], "relaxed_in": "r²SCAN", "before_relaxation": {"source": "a calculated one from the Alexandria database", "space_group": "P4/mmm", "cell": {"a": 3.673, "c": 10.998}, "sites": [["Nb", "2g", 0, 0, 0.3266], ["Ni", "1c", 0.5, 0.5, 0], ["Ni", "2e", 0, 0.5, 0.5], ["Ni", "2h", 0.5, 0.5, 0.3365], ["Ni", "4i", 0, 0.5, 0.1699], ["Pd", "1a", 0, 0, 0]]}}, "values": {"formation_energy_eV_per_atom": -0.15, "energy_above_hull_meV_per_atom": 84, "cohesive_energy_eV_per_atom": 5.05, "band_gap_eV": 0.0, "states_at_fermi_level_per_eV_per_atom": 0.43, "unenhanced_sommerfeld_coefficient_mJ_per_K2_per_mol_of_atoms": 1.02, "density_g_per_cm3": 9.53, "volume_Å3_per_atom": 11.92, "magnetic_order": "antiferromagnetic", "kind_of_order_is_decided_in_this_method": true, "net_moment_μB_per_formula_unit": 0.0, "dimensions_of_bonding": 3, "is_polar": false, "nearest_neighbours_Å": {"Nb–Ni": 2.49, "Ni–Ni": 2.54, "Ni–Pd": 2.57}, "neighbours": {"Nb": "12 Ni (4 at 2.49, 4 at 2.57 and 4 at 2.62 Å) [cuboctahedron]", "Ni1": "4 Pd at 2.57 Å and 8 Ni at 2.59 Å [cuboctahedron]", "Ni2": "8 Ni (4 at 2.54 and 4 at 2.57 Å) and 4 Nb at 2.62 Å [cuboctahedron]", "Ni3": "8 Ni (4 at 2.54 and 4 at 2.56 Å) and 4 Nb at 2.57 Å [cuboctahedron]", "Ni4": "2 Nb at 2.49 Å, 8 Ni (2 at 2.56, 4 at 2.57 and 2 at 2.59 Å) and 2 Pd at 2.59 Å [cuboctahedron]", "Pd": "12 Ni (4 at 2.57 and 8 at 2.59 Å) [cuboctahedron]"}, "shortest_distances_of_other_pairs_Å": {"Nb–Pd": 3.54, "Nb–Nb": 3.63, "Pd–Pd": 3.63}, "lowest_mixture_of_other_formulas": [{"formula": "NbNi4Pd", "space_group": "F-43m", "share_of_atoms": 0.5, "formation_energy_eV_per_atom": -0.281, "structure_is_from": "Alexandria"}, {"formula": "NbNi3", "space_group": "Pmmn", "share_of_atoms": 0.333, "formation_energy_eV_per_atom": -0.281, "structure_is_from": "the Materials Project"}, {"formula": "Ni", "share_of_atoms": 0.167}], "energy_above_that_mixture_meV_per_atom": 84}, "notes_on_the_results": {"notes": ["Only some starts reach its moments, and DFT often gives such a metal moments that the real one lacks, so this one's may not be real."]}, "run_times": {"relaxation_and_ground_state": ["The learned potential PET-OMat, first guess at the structure, which DFT may not use (12 atoms): 9 s on 4 vCPUs (AMD EPYC).", "r²SCAN single point, 10 runs (12 atoms): from 18 s (100 k-points, spin-polarised) to 56 s (324 k-points, spin-polarised, light settings) on 4 vCPUs (Intel Xeon), summing to 5.6 min.", "r²SCAN single point, 6 runs (24 atoms, spin-polarised): from 14 s (162 k-points, light settings) to 60 s (192 k-points, light settings) on 16 vCPUs, summing to 3.2 min.", "r²SCAN relaxation, 4 runs (12 atoms, 256 k-points, spin-polarised): from 8 s (2 steps) to 26 s (5 steps) on 16 vCPUs, summing to 66 s.", "r²SCAN single point with band energies (24 atoms, 400 k-points, bands at 162 k-points, spin-polarised): 3.1 min on 16 vCPUs (Intel Xeon).", "Together these used 2.4 vCPU-hours."]}}